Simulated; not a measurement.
{"material": "amorphous C₈₀H₂₀ at 2.796 g/cm³", "nominal_atomic_percent": {"C": 80.0, "H": 20.0}, "how_its_cells_were_made": "Learned potentials (NEPs) cooled 6 melts of about 117 atoms (starting temperature 4000 K) at 8.8 to 140 K/ps, at the stated density. Of several coolings of each, the amorphous one of lowest energy was annealed by the learned potential PET-MAD. The amorphous ones were 6 from NEP89. VASP, in r²SCAN+rVV10 without spin, then relaxed each glass's atoms at 0 K. Springs hindered gas molecules from forming while it was hot. The density is an input. So fast a quench leaves far more dangling bonds than a real film has, and the composition may really crystallise or unmix.", "cell": "Number 2 of 6. One cell's values scatter about the glass's.", "atoms_in_the_cell": {"C": 95, "H": 24}, "structure": {"method": "A learned potential's quench, last relaxed in r²SCAN+rVV10 by our DFT code.", "cubic_cell_side_angstrom": 8.845, "positions_angstrom": {"C": [[2.46, 3.32, 6.29], [3.39, 0.25, 3.71], [0.41, 5.11, 6.71], [1.3, 3.21, 4.12], [8.82, 3.74, 7.01], [5.63, 8.48, 1.64], [8.59, 6.48, 8.14], [3.43, 7.68, 3.89], [3.18, 0.38, 1.13], [2.45, 1.2, 0.02], [3.73, 3.14, 0.32], [0.4, 4.28, 4.47], [0.86, 5.42, 5.25], [8.24, 1.21, 5.92], [0.73, 1.56, 6.36], [4.28, 5.32, 0.16], [4.49, 8.65, 0.61], [6.13, 3.64, 8.26], [7.07, 8.38, 1.13], [7.42, 2.77, 3.78], [2.93, 3.31, 1.65], [8.61, 7.86, 8.35], [3.08, 4.93, 4.43], [8.14, 6.09, 6.62], [6.1, 8.19, 7.59], [7.38, 4.14, 1.73], [1.16, 2.45, 2.84], [2.78, 6.94, 0.86], [5.9, 2.2, 2.06], [5.87, 6.79, 7.03], [7.94, 7.95, 2.09], [3.79, 0.98, 2.45], [4.73, 4.09, 8.76], [8.73, 4.83, 1.79], [8.6, 6.56, 5.2], [1.13, 1.76, 0.64], [2.67, 7.26, 5.2], [8.15, 0.08, 5.19], [5.92, 1.73, 6.77], [3.98, 5.27, 3.23], [1.73, 7.97, 1.16], [7.27, 2.73, 2.26], [6.4, 4.3, 6.87], [1.78, 0.51, 6.45], [3.48, 2.32, 6.83], [2.91, 4.8, 2.1], [1.75, 4.89, 8.83], [1.55, 8.16, 5.6], [0.73, 4.13, 0.78], [8.56, 3.54, 8.59], [7.51, 3.56, 6.14], [6.82, 5.71, 7.16], [5.61, 0.27, 6.41], [4.81, 2.5, 6.28], [0.66, 7.88, 2.3], [3.31, 2.21, 8.31], [7.27, 4.23, 0.2], [3.68, 2.48, 2.67], [4.31, 6.8, 3.26], [3.18, 0.98, 6.18], [3.71, 7.43, 6.28], [4.98, 2.88, 4.87], [6.02, 0.83, 3.95], [7.04, 8.66, 4.29], [3.63, 2.54, 4.21], [1.09, 5.8, 7.86], [4.13, 8.77, 6.78], [7.07, 2.13, 5.89], [7.12, 5.2, 3.91], [7.56, 1.35, 8.49], [2.64, 3.52, 4.71], [6.31, 2.16, 4.53], [4.68, 6.49, 6.44], [7.34, 5.68, 8.59], [6.27, 2.08, 8.19], [5.61, 7.26, 2.59], [7.81, 4.02, 4.56], [1.08, 2.83, 6.67], [8.66, 2.06, 8.78], [7.37, 8.67, 8.51], [4.76, 8.55, 8.18], [1.46, 2.96, 1.47], [1.06, 8.3, 8.68], [7.09, 7.54, 3.32], [2.89, 5.49, 0.77], [3.32, 1.16, 4.7], [6.43, 4.81, 2.7], [5.15, 4.43, 2.74], [7.57, 6.41, 4.14], [1.82, 0.23, 7.92], [4.95, 3.09, 2.32], [5.77, 8.69, 5.02], [2.26, 5.85, 4.97], [5.42, 0.86, 2.51], [0.29, 7.9, 5.29]], "H": [[0.98, 2.36, 4.74], [5.88, 6.44, 1.94], [1.83, 1.61, 2.96], [4.85, 6.22, 0.06], [8.18, 2.05, 4.01], [1.96, 5.0, 2.57], [5.52, 1.69, 0.01], [0.86, 0.97, 1.32], [4.52, 5.52, 6.0], [2.18, 4.12, 8.24], [2.69, 4.29, 6.72], [3.09, 7.24, 8.72], [0.86, 8.67, 3.03], [1.79, 6.54, 7.48], [0.85, 6.97, 2.88], [7.97, 2.05, 1.83], [6.76, 6.3, 0.42], [0.24, 1.92, 2.85], [5.49, 4.3, 6.31], [0.32, 4.81, 2.8], [8.56, 5.88, 1.58], [5.14, 3.95, 4.74], [5.19, 7.83, 4.81], [3.61, 7.14, 1.52]]}}, "density": {"method": "It's an input.", "g_per_cm3": 2.8}, "pressure": {"method": "The static pressure at that density, in r²SCAN+rVV10 by our DFT code.", "known_error": "It was within 1.5 GPa of VASP's in 19 films. It depends on the quench, and isn't a prediction of a deposited film's stress.", "caution": "Some of these results are doubtful; see the notes after them.", "gpa": 19.1, "notes_on_the_results": {"caution": ["At this density the quenched network is strongly compressed, so the values below aren't those of a film that is free of stress."]}}, "thermal_conductivity": {"method": "Calculated by the harmonic theory of Allen and Feldman, in r²SCAN+rVV10 without spin, by our plane-wave PAW DFT code. That relaxed the cell's atoms again at its volume, to 0.003 eV/Å, and found its force constants by perturbation theory, at 500 eV and the k-point (¼, ¼, ¼). They were interpolated to 4×4×4 wavevectors. The long-ranged forces of the Born charges are left out in this cell, where the filled and empty levels at that k-point, which may be a defect's, lie within 0.5 eV, and the levels there are smeared by 0.05 eV. A mode's diffusivity sums its couplings to the others by the heat flux, and we gave that sum's delta function a Gaussian's standard deviation of 2.8 meV, which is four spacings of the lower half of the modes. The modes have Bose–Einstein statistics, and the structure is frozen at every temperature. Anharmonicity, the long free paths of sound waves, any electrons' heat and a film's interfaces are left out.", "known_error": "It failed its check, and can read far too low. For 17 films of silicon nitride, silicon and carbon at room temperature, it gave a median 0.7 of the measured value, and 0.4 to 1.0 for eight in ten. It told them apart no better than one constant does. Hydrogenated silicon came out at a third of the measured value, and a bulk diamond-like carbon at under a tenth. Three carbon films read 0.8 to 1.5 at room temperature, and 0.4 to 0.9 at 100 K.", "cautions": ["Some of these results are doubtful; see the notes after them."], "at_300_k_w_per_m_k": 1.97, "along_x_y_and_z_at_300_k_w_per_m_k": [2.11, 2.03, 1.77], "by_temperature_w_per_m_k": {"100 K": 0.458, "150 K": 0.865, "200 K": 1.27, "250 K": 1.65, "300 K": 1.97, "400 K": 2.46, "500 K": 2.79, "600 K": 3.02}, "notes_on_the_results": {"cautions": ["In this cell, halving or doubling the Gaussian changes the value at 300 K by 15%.", "In this cell, halving or doubling the Gaussian changes the value at 100 K by 44%."]}}, "run_times": ["r²SCAN+rVV10 relaxation, perturbation theory and Allen–Feldman sums in our DFT code (119 atoms): 348 s on 16 vCPUs (AMD EPYC)."]}